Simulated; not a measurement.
{"formula": "MoMn4Ru", "space_group": "F-43m", "property": "altermagnetism and spin splitting", "method": {"name": "r²SCAN", "program": "dft", "known_error": "Its classing of a given order agreed with a second analysis for all 137 antiferromagnets in our tests, so it is as sure as the calculated order and structure."}, "notes": ["The remaining notes are on the crystal's structure and ground state.", "r²SCAN can give a metal moments that are too large, or that the real one lacks, and can choose the wrong order."], "caution": "Some of these results are doubtful; see the notes after them.", "values": {"is_altermagnet": false, "largest_spin_moment_within_a_sphere_μB": 2.83, "best_other_order_less_best_altermagnet_meV_per_magnetic_atom": null}, "structure": {"cell": {"a": 6.825}, "sites": [["Mo", "4a", 0, 0, 0], ["Mn", "16e", 0.6245, 0.6245, 0.6245], ["Ru", "4c", 0.25, 0.25, 0.25]], "relaxed_in": "r²SCAN", "starting_structure": "a calculated one from the Alexandria database"}, "ground_state": {"method": "r²SCAN", "program": "dft", "energy_above_hull_meV_per_atom": 235, "magnetic_order": "antiferromagnetic"}, "notes_on_the_results": {"notes": ["In the calculated order, spins are opposed in 2/3 of the Mn–Mn pairs at 2.40 Å and in 2/3 at 2.42 Å. The real crystal's pattern can be another.", "It isn't an altermagnet, since a translation takes one spin's atoms to the other's, which makes the two spins' bands the same at every k-point. Of the orders that were searched, the best altermagnet lies within 4 meV per Mn of it, which is too close to rank. That compares the best order of each sort on the structure and k-points of the search's rougher runs, and so leaves out what each gains by relaxing.", "The remaining notes are on the crystal's structure and ground state.", "In its magnetic order, a distortion strains the crystal by up to 0.8% and shifts atoms by up to 0.07 Å, which is averaged out in the structure that is given."]}}